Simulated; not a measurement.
{"formula": "Ir3PtB3", "space_group": "R-3", "property": "plasma frequency and Fermi velocity", "method": {"name": "r²SCAN", "program": "The DFT code and BoltzTraP2 26.3.1", "known_error": "In our tests on 28 metals, its plasma frequencies missed the measured ones by 13% in the median and were mostly too high, most of all in the magnets Fe and FeSn, at 1.7 and 2.6 times the measured."}, "notes": ["BoltzTraP2 interpolated the bands from 5474 irreducible k-points. The sums over the Fermi surface are at 300 K, without spin–orbit coupling. The plasma frequency is Drude's, unscreened. All electrons are taken to have one mean free path λ, which isn't calculated. Correlations that make electrons heavier are left out."], "structure": {"cell": {"a": 6.083, "c": 16.222}, "sites": [["Ir", "18f", 0.0128, 0.3111, 0.1106], ["Pt", "6c", 0, 0, 0.3313], ["B", "18f", 0.0151, 0.3695, 0.9152]], "relaxed_in": "r²SCAN", "starting_structure": "a calculated one from the Alexandria database"}, "values": {"plasma_frequency_eV": 3.41, "rms_fermi_velocity_1e5_m_per_s": 4.52, "resistivity_times_mean_free_path_1e-16_ohm_m2": 20.5, "lowest_plasma_frequency_eV": 2.31, "highest_plasma_frequency_eV": 3.85, "resistivity_times_mean_free_path_along_best_axis_1e-16_ohm_m2": 16.3, "resistivity_times_mean_free_path_along_worst_axis_1e-16_ohm_m2": 42.7}, "ground_state": {"method": "r²SCAN", "program": "dft", "energy_above_hull_meV_per_atom": 93, "magnetic_order": "none"}, "notes_on_the_results": {"notes": ["The plasma frequency is 3.85 eV in the ab plane and 2.31 along c, with a root mean square of 3.41. On their own k-mesh, these sums have 0.27 states per eV and atom at the Fermi level.", "The resistivity times λ is 16.3 × 10⁻¹⁶ Ω m² in the ab plane and 42.7 along c, with a harmonic mean of 20.5."]}, "run_times": {"this_property": ["r²SCAN single point with band energies, 13 runs (14 atoms, 320 k-points): from 9 s (bands at 226 k-points) to 47 s (bands at 1,369 k-points) on 16 vCPUs, summing to 5.2 min.", "BoltzTraP2, band interpolation and Boltzmann transport, 4 runs (14 atoms, 4 bands): from 5 s (74 irreducible k-points) to 18 s (1,784 irreducible k-points) on 4 vCPUs (Intel Xeon), summing to 34 s.", "BoltzTraP2, band interpolation and Boltzmann transport (14 atoms, 4 bands, 5,474 irreducible k-points): 98 s on 32 vCPUs (AMD EPYC).", "Together these used 2.3 vCPU-hours."]}}